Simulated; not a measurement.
{"formula": "Ba8SrAg2", "space_group": "C2/m", "property": "electric field gradients and quadrupole couplings", "method": {"name": "r²SCAN", "program": "dft", "known_error": "In our tests on 74 crystals, none a known magnet or with a U, 83 quadrupole couplings lay typically 10% from the measured ones, but small ones can be far off, and in four salts with nearly degenerate d orbitals Fe's Mössbauer splittings were mostly 1.6 to 3 times too large."}, "notes": ["The gradients are for atoms at rest. Vzz is the tensor's principal value of largest size. A coupling is the size of eQVzz/h, for the isotope's tabulated quadrupole moment Q (Stone, IAEA, INDC(NDS)-0833, 2021). A site's number counts its element's sites in the structure's order.", "The gradients are those of the magnetic state, whose order, uneven filling of the orbitals or slight distortion can give a site a gradient or an asymmetry that the structure's symmetry forbids. Where it makes a site's atoms differ, the largest is given. An NQR line leaves out the hyperfine field of that order, which would split it.", "The remaining notes are on the crystal's structure and ground state.", "r²SCAN can give a metal moments that are too large, or that the real one lacks, and can choose the wrong order."], "caution": "Some of these results are doubtful; see the notes after them.", "values": {"sites": {"Ba1": {"Vzz_1e21_V_per_m2": 3.51, "asymmetry": 0.93, "Vzz_axis": "at 81° to its shortest bond (to Ag)", "isotope": "137Ba", "quadrupole_coupling_size_MHz": 20.0, "highest_NQR_line_MHz": 11.4}, "Ba2": {"Vzz_1e21_V_per_m2": -2.49, "asymmetry": 0.48, "Vzz_axis": "at 16° to its shortest bond (to Ag)", "isotope": "137Ba", "quadrupole_coupling_size_MHz": 14.2, "highest_NQR_line_MHz": 7.38}, "Ba3": {"Vzz_1e21_V_per_m2": -2.69, "asymmetry": 0.9, "Vzz_axis": "at 14° to its shortest bond (to Ag)", "isotope": "137Ba", "quadrupole_coupling_size_MHz": 15.4, "highest_NQR_line_MHz": 8.65}, "Sr": {"Vzz_1e21_V_per_m2": -4.15, "asymmetry": 0.37, "isotope": "87Sr", "quadrupole_coupling_size_MHz": 30.6, "highest_NQR_line_MHz": 5.05}, "Ag": {"Vzz_1e21_V_per_m2": -6.52, "asymmetry": 0.04}}}, "structure": {"cell": {"a": 15.101, "b": 10.165, "c": 8.038, "beta": 89.92}, "sites": [["Ba", "4i", 0.1366, 0, 0.5788], ["Ba", "4i", 0.3927, 0, 0.2902], ["Ba", "8j", 0.1525, 0.2838, 0.1924], ["Sr", "2a", 0, 0, 0], ["Ag", "4i", 0.2133, 0, 0.0121]], "relaxed_in": "r²SCAN", "starting_structure": "a calculated one from the Alexandria database"}, "ground_state": {"method": "r²SCAN", "program": "dft", "energy_above_hull_meV_per_atom": 67, "magnetic_order": "ferromagnetic"}, "notes_on_the_results": {"notes": ["At Sr and Ag, a coarser mesh of k-points may change the gradient by up to a quarter, or by 0.04 × 10²¹ V/m² where it is small.", "Where the asymmetry is near 1, Vzz's sign and axis say little."]}, "run_times": {"this_property": ["r²SCAN single point with electric field gradients, with its SCF unconverged (11 atoms, 360 k-points, spin-polarised): 7.3 min on 16 vCPUs (AMD EPYC).", "r²SCAN single point with electric field gradients (11 atoms, 360 k-points, spin-polarised): 18 min on 32 vCPUs (Intel Xeon).", "r²SCAN single point with electric field gradients (11 atoms, 144 k-points, spin-polarised): 14 min on 16 vCPUs (AMD EPYC).", "Together these used 15 vCPU-hours."]}}